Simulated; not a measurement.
{"formula": "CdSe", "space_group": "F-43m", "property": "relaxed structure and ground state", "method": {"name": "SCAN", "program": "VASP 6.6.1", "in_general": "The crystal is relaxed with density functional theory in VASP, a plane-wave PAW code, using SCAN, a meta-GGA functional, with spin. DFT starts from a learned potential's guess (PET-MAD or PET-OMat) where that lies near the starting structure, and from the starting structure too where the guess goes far. A few collinear magnetic orders are tried wherever a moment survives, and the relaxation keeps the starting symmetry unless such an order lowers it. All this is at 0 K, for perfectly ordered crystals, without zero-point energy, spin–orbit coupling, a Hubbard U or long-range dispersion forces. VASP gives the energies, forces and stresses, and our own optimiser moves the atoms and the cell, with the stress corrected for the finite cutoff."}, "values": {"volume_Å3_per_atom": 28.57, "density_g_per_cm3": 5.56, "formation_energy_eV_per_atom": -0.702, "band_gap_eV": 0.91, "least_direct_gap_eV": 0.91, "magnetic_order": "none"}, "structure": {"cell": {"a": 6.114}, "sites": [["Cd", "4a", 0, 0, 0], ["Se", "4c", 0.25, 0.25, 0.25]], "relaxed_in": "SCAN", "starting_structure": "a calculated one from the Materials Project", "before_relaxation": {"space_group": "F-43m", "cell": {"a": 6.141}, "sites": [["Cd", "4a", 0, 0, 0], ["Se", "4c", 0.25, 0.25, 0.25]]}}, "notes_on_the_results": {"notes": ["Relaxed CdSe: space group F-43m, 2 atoms in the primitive cell, 28.57 Å³ per atom, 5.56 g/cm³", "Neighbours: Cd has 4 Se at 2.65 Å [CdSe₄ tetrahedron]. Se has 4 Cd at 2.65 Å.", "Formation energy: −0.702 eV per atom, from hcp Cd (space group P6_3/mmc) and trigonal Se (space group P3_121).", "Magnetism: no moments survive from a start with parallel spins.", "Band gap (SCAN): 0.91 eV, direct, at Γ."]}, "run_times": {"this_calculation": ["VASP, SCAN single point, 3 runs (2 atoms): from 39 s (5×5×5 k-mesh, spin-polarised, light settings) to 65 s (1,024 k-points) on 4 vCPUs (AMD EPYC), summing to 2.6 min.", "The learned potential PET-OMat, finite-difference Hessian to precondition DFT's relaxation (2 atoms): 9 s on 4 vCPUs (Intel Xeon).", "VASP, SCAN relaxation (2 atoms, 6×6×6 k-mesh, 3 steps): 1.8 min on 4 vCPUs (AMD EPYC).", "VASP, SCAN single point with band energies (2 atoms, 7×7×7 k-mesh, bands at 85 k-points): 2.2 min on 4 vCPUs (AMD EPYC).", "Together these used 27 vCPU-minutes."]}}